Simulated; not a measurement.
{"formula": "Ta3Al2Si4", "space_group": "C2", "property": "optical response and colour of a metal", "method": {"name": "r²SCAN", "program": "dft", "known_error": "In our tests on 21 metals, its reflectance near 633 nm missed the measured one by 4 percentage points in the median, but by 19 to 28 in copper, TiN and AuAl₂, and in an earlier test by 38 in VN."}, "notes": ["The spectrum is that of independent particles, without local fields or spin–orbit coupling. The free electrons' damping isn't calculated, but taken as 0.1 eV. The transitions between bands are smeared by 0.1 eV, and their lifetimes, which would smooth peaks and dips, are left out.", "A reflectance is a flat surface's at normal incidence, and the colour is that of its mirror reflection in daylight. They and ε are means over polarisations. The film is free-standing and has that mean ε, and the sunlight is AM1.5G. The sphere is far smaller than the wavelength, and a value for a range is a mean over photon energy. The dip is the lowest clear local minimum from 390 to 750 nm, and its place is only rough.", "The lowest plasmon is taken as the first energy at which ε₁ rises through zero with an ε₂ under 2, or under 5 if that zero is sharp. The strongest peak of energy loss can lie far higher. Over 8 eV ε₁ often grazes zero, so the plasmon can be many eV wide, and another zero could have counted. Its energy hasn't been tested against measurement."], "values": {"unscreened_plasma_energy_of_free_electrons_eV": 3.77, "least_unscreened_plasma_energy_over_polarisations_eV": 3.43, "polarisation_of_plasmon_and_onset": "in the direction in which the crystal conducts best", "lowest_plasmon_eV": 19.98, "interband_onset_eV": null, "reflectance_percent": {"450 nm": 45, "550 nm": 45, "633 nm": 46, "650 nm": 46}, "permittivity_at_633_nm": {"ε1": 9.7, "ε2": 17}, "dip_in_reflectance": {"wavelength_nm": 500, "reflectance_percent": 43}, "interband_ε2": {"0.5 eV": 28, "0.75 eV": 23, "1 eV": 27, "1.25 eV": 24, "1.5 eV": 20, "2 eV": 17, "3 eV": 17, "5 eV": 20}, "colour_CIELAB": {"L*": 73, "a*": 2, "b*": 0, "C*": 2}, "sunlight_absorbed_by_an_opaque_piece_percent": 51, "daylight_through_a_10_nm_film_percent": 27, "width_of_hyperbolic_range_eV": 0.0, "absorption_of_a_small_sphere_in_water_um2_per_um3": {"400 to 700 nm": 9.6, "700 to 1350 nm": 5.0}, "mean_interband_ε2_from_800_to_2500_nm": 24}, "structure": {"cell": {"a": 4.826, "b": 8.382, "c": 6.693, "beta": 90.16}, "sites": [["Ta", "2a", 0, 0, 0], ["Ta", "4c", 0.2318, 0.2259, 0.6746], ["Al", "4c", 0.2457, 0.8982, 0.6622], ["Si", "2a", 0, 0.3357, 0], ["Si", "2a", 0, 0.6517, 0], ["Si", "4c", 0.2328, 0.5632, 0.6663]], "relaxed_in": "r²SCAN", "starting_structure": "a calculated one, made by putting other elements into a structure from the Materials Project or the Crystallography Open Database and relaxing it with the learned potential PET-OMat"}, "ground_state": {"method": "r²SCAN", "program": "dft", "energy_above_hull_meV_per_atom": 42, "magnetic_order": "none"}, "notes_on_the_results": {"notes": ["The free electrons' plasma energy is 3.77 eV (4.0 along b, 3.8 nearly perpendicular to the bc plane and 3.4 at 8° from c). The plasmon is given for light polarised in the direction in which the crystal conducts best. That polarisation's ε₁ first rises through zero at 0.71 eV, but with an ε₂ of 30 that is too damped to count as a plasmon. The lowest zero that is sharp, or has little loss, is the plasmon at 19.98 eV.", "Up to 8 eV, the mean ε₂ of the transitions between bands has local peaks of 28 at 1.0 eV and 21 at 4.5 eV. For light polarised in the direction in which the crystal conducts best, the ε₂ of the transitions between bands is already over 1 at 0.3 eV, the lowest energy that is looked at, so no onset is given. A clear window, in which it stays under 1 just above the plasmon, is looked for only where the plasmon lies under 5 eV.", "The absorption of a small sphere of it in water has no strong, clear peak between 0.5 and 5 eV, but rises to 26 μm² per μm³ by 5 eV. The sphere's plasmon needs ε₁ near −3.5 and a small ε₂.", "From 4.83 eV to 5.26 eV, ε₁ is negative for one polarisation and positive for another, and that is the widest of several such stretches. But to count as hyperbolic it has to be larger in size than ε₂ in both, and no such range is 0.05 eV wide. Within that stretch it comes nearest at 5.21 eV, where ε is −0.58 + 20i at 14° from c and 0.56 + 20i at 14° from a."]}, "run_times": {"this_property": ["r²SCAN single point with independent-particle optics (9 atoms, 486 k-points, 89 bands, k·p interpolation between the k-points): 87 s on 4 vCPUs (AMD EPYC)."]}}